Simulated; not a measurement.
{"formula": "Sr5Sb3O", "space_group": "I4/mcm", "property": "band gap and magnetic moments under pressure", "method": {"name": "r²SCAN+rVV10, from cells of slightly less and more volume with the shape and atoms relaxed, at 0 K", "program": "dft", "known_error": "In our tests of r²SCAN on nine mostly stiff crystals without moments, the gap's dE/d ln V was on average 1.0 eV from the measured one and its dE/dP 7 meV per GPa, though a soft crystal's error per GPa can be many times that, and those tests say nothing of a magnet's slopes."}, "notes": ["The remaining notes are on the crystal's structure and ground state.", "With spin–orbit coupling a gap in r²SCAN+rVV10 is usually too narrow, so it needn't be nearer the real one than the gap without.", "r²SCAN+rVV10 can choose the wrong magnetic order, or give one to a crystal that really has none."], "caution": "Some of these results are doubtful; see the notes after them.", "structure": {"cell": {"a": 8.674, "c": 15.148}, "sites": [["Sr", "4c", 0, 0, 0], ["Sr", "16l", 0.1495, 0.6495, 0.1522], ["Sb", "4a", 0, 0, 0.25], ["Sb", "8h", 0.3582, 0.8582, 0], ["O", "4b", 0, 0.5, 0.25]], "relaxed_in": "r²SCAN+rVV10", "starting_structure": "a calculated one from the Alexandria database"}, "values": {"gap_slope_with_pressure_meV_per_GPa": -13.2, "gap_slope_with_log_volume_eV": 0.5, "least_direct_gap_slope_with_log_volume_eV": 0.24, "log_moment_slope_with_log_volume": 0.34, "hydrostatic_bulk_modulus_GPa": 37.7}, "ground_state": {"method": "r²SCAN+rVV10", "program": "dft", "energy_above_hull_meV_per_atom": 28, "band_gap_eV": 0.19, "band_gap_with_spin_orbit_eV": 0.0, "magnetic_order": "antiferromagnetic"}, "notes_on_the_results": {"notes": ["With 1% less and more volume (steps of 0.01 in ln V), and the shape and atoms relaxed, in the same magnetic order, the pressure changes by +0.39 and −0.37 GPa, which is a bulk modulus of 37.7 GPa. Each 1% of volume changes a by 0.35% and c by 0.30%.", "The r²SCAN+rVV10 gap changes by −5 meV when squeezed and by +5 meV when stretched, so dE/d ln V is 0.50 eV and dE/dP is −13.2 meV per GPa.", "The least direct gap changes by −2 meV when squeezed and by +2 meV when stretched, so its dE/d ln V is 0.24 eV and its dE/dP is −6.3 meV per GPa.", "The integral of the spin density's size, which is 0.10 μB per atom, changes by −0.35% when squeezed and by +0.34% when stretched, so d ln m/d ln V is 0.34.", "A slope of under 1 eV in the volume is within the method's error, so even its sign is unsure.", "Spin–orbit coupling closes the gap in r²SCAN+rVV10, so these values, which leave it out, may be far off.", "The remaining notes are on the crystal's structure and ground state.", "In r²SCAN+rVV10, a gap as narrow as this crystal's is often half the real one, or less."]}, "run_times": {"this_property": ["r²SCAN+rVV10 relaxation in a fixed cell, 6 runs (36 atoms, 36 k-points, spin-polarised): from 32 s (1 step) to 1.8 min (4 steps) on 16 vCPUs, summing to 6.4 min.", "r²SCAN+rVV10 single point with band energies, 3 runs (36 atoms, 36 k-points, spin-polarised): from 52 s to 1.7 min (both of those: bands at 43 k-points) on 16 vCPUs, summing to 4.3 min.", "Together these used 2.8 vCPU-hours."]}}